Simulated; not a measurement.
{"material": "amorphous SiO₂/largely crystalline HfO₂ with an oxide layer of 75% Be and 25% Ce", "family": "dipole layers between amorphous silica and largely crystalline hafnia", "design": {"dopant": "Be", "codopant": "Ce", "share": 25}, "added_cations_1e14_per_cm2": {"Be": 5.44, "Ce": 1.81}, "method": "Learned potentials made this structure. NEP89 quenched the two films, and PET-MAD relaxed them, and then, with every mass set to 25 u, melted the middle of the stack at 5000 K, held it at 3200 K for 4.5 ps, cooled it to 1400 K in 9 ps and then to 100 K, and relaxed it. r²SCAN at 500 eV (PAW, Γ point, dipole correction) then relaxed it for up to 12 steps, towards 0.12 eV/Å. Atoms tagged 0 stayed where the potentials put them, and those tagged 2 moved as one body. The undoped stacks' and crystalline oxides' values were calculated beforehand in the DFT code, with the same PAW files. A threshold shift is the vacuum step of a blank, which is the same stack with a layer of HfO₂, less this stack's.", "check_against_measurements": "This method missed its check: for six elements, differences between mean shifts were 0.32 V off, where 0.25 was allowed and predicting no change gives 0.44. That supports a large change's direction, and not its size. The other quantities are unchecked. No measured shift was compared for Be. No measured shift was compared for Ce.", "limits": "There is no silicon channel, gate metal or fixed charge, and the layer was put at the interface by hand. The potentials have no explicit long-range electrostatics. PET-MAD's energies favour large dipoles more than r²SCAN's do, so it probably exaggerates differences between layers. The slab's free faces can set its gap. The melt's height is fixed by an assumed volume for each oxide, which the added thickness mostly repeats.", "note": "This is one small glass. Its step scatters from glass to glass by 0.6 to 1.2 V, depending on the layer, so only the mean of many is a prediction. A state's shares are as the DFT code divides it among the atoms, and another division would give other shares.", "zero_of_the_shifts": "The blank only adds HfO₂ to HfO₂, which should shift nothing, yet its vacuum step lies 0.26 ± 0.05 V from that of the stack with no layer, for an unknown cause. So the zero of these shifts is unsure by about that much, and those from the blank were mostly more negative than the measured ones. This layer's mean shift is negative from the blank and positive from the stack with no layer, so the calculation doesn't show which way it moves a threshold.", "threshold_shift_of_all_cells_V": {"mean": -0.1, "standard_error": 0.067, "cells": 124, "mean_from_the_stack_with_no_layer": 0.153}, "r2SCAN": {"vacuum_step_hafnia_less_silica_eV": -0.298, "slab_gap_eV": 1.355, "highest_filled_state_shares": {"O": 0.95, "Si": 0.0, "Hf": 0.05, "Ce": 0.0, "Be": 0.0}, "lowest_empty_state_shares": {"O": 0.03, "Si": 0.0, "Hf": 0.0, "Ce": 0.96, "Be": 0.0}, "threshold_shift_V": -1.287, "largest_force_left_eV_per_angstrom": 0.071, "dopants": {"Be": {"effective_coordination_number": 3.33, "oxygen_bond_angstrom": 1.599, "share_of_its_oxygens_on_Si": 0.47, "share_of_its_oxygens_on_Hf": 0.53}, "Ce": {"effective_coordination_number": 3.27, "oxygen_bond_angstrom": 2.1, "share_of_its_oxygens_on_Si": 0.71, "share_of_its_oxygens_on_Hf": 0.14}}, "Si_O_Si_bridges": 41, "oxygens_on_one_Si": 14, "O_O_bonds": 0}, "structure_from_the_learned_potentials": {"cell_angstrom": [10.5, 10.5, 28.0], "elements": "O O Si O O O O Si O O O Si O O O Si O Si Si O O O O O O O Si O Si Si O O O Si O O Si O Si O Si O O O O Si O O Si O Si O O O O Si O O Si O O Si Si O O Si Si O Si Si O O O Hf O Hf O Hf Hf Hf Hf Hf O O O O O Hf O O O O O O O Hf O Hf O Hf O Hf O O Hf O Hf O Hf O O O Hf O O O O Hf O O O O O Hf O Hf Hf O O O Hf O Hf O O O O Hf O Hf O O O O Ce O Be O O O Be Be O O Ce Be O Be O Be O O", "tags": "011101100111100111110100110110010101000001100110000011000111101100001101111222121222221211121211222122211122121111222122121211211211111122222121111111111111111111", "positions_angstrom": [[8.967, 6.445, 8.341], [2.103, 9.324, 13.382], [3.302, 4.978, 13.713], [4.751, 6.992, 9.863], [9.405, 0.626, 8.227], [8.67, 6.022, 12.903], [9.31, 4.87, 10.496], [9.169, 3.607, 6.472], [5.308, 5.463, 5.513], [3.109, 1.228, 11.175], [7.551, 9.14, 12.405], [9.844, 6.871, 13.733], [4.266, 8.353, 12.125], [7.286, 8.563, 8.105], [1.901, 3.538, 7.754], [1.55, 1.75, 11.138], [8.414, 0.378, 10.625], [2.018, 4.292, 9.174], [9.667, 10.485, 9.671], [3.122, 9.289, 9.87], [4.008, 9.13, 7.594], [3.616, 4.704, 9.323], [6.119, 5.39, 7.946], [0.86, 5.498, 9.014], [5.543, 6.87, 16.793], [0.235, 7.455, 12.516], [3.455, 10.267, 8.589], [8.794, 3.408, 12.638], [3.675, 9.032, 13.602], [6.698, 5.622, 6.394], [3.082, 10.198, 5.432], [0.966, 1.749, 12.653], [2.336, 0.606, 7.765], [7.339, 0.107, 11.825], [7.866, 4.524, 6.047], [2.377, 6.339, 13.541], [9.377, 0.523, 6.6], [7.292, 7.122, 6.038], [1.704, 3.716, 6.151], [3.676, 7.601, 5.298], [1.979, 0.696, 6.17], [0.537, 0.589, 10.403], [6.165, 6.867, 14.08], [3.804, 6.419, 7.478], [4.608, 0.813, 9.112], [5.642, 3.851, 12.132], [5.812, 0.41, 11.369], [8.884, 2.026, 6.148], [8.414, 7.812, 9.015], [9.402, 3.874, 8.057], [4.685, 5.792, 8.669], [0.396, 0.261, 6.023], [1.582, 3.187, 10.322], [4.513, 4.911, 12.579], [2.661, 4.949, 5.588], [9.754, 5.168, 8.962], [0.123, 4.007, 5.79], [2.317, 7.006, 10.962], [7.815, 2.533, 13.632], [6.862, 4.812, 11.532], [7.653, 7.342, 10.36], [7.172, 8.71, 6.471], [8.492, 4.766, 11.854], [5.168, 2.85, 10.955], [8.358, 9.813, 6.102], [4.127, 9.036, 5.977], [3.829, 6.07, 5.895], [2.122, 2.226, 5.595], [3.556, 7.911, 10.634], [4.661, 1.326, 10.671], [5.762, 9.239, 5.805], [9.634, 8.864, 9.421], [8.572, 6.771, 16.825], [5.538, 5.551, 18.533], [2.087, 4.509, 17.057], [3.849, 9.38, 21.167], [0.347, 5.499, 22.647], [2.096, 1.544, 22.27], [10.311, 7.655, 16.424], [7.344, 4.136, 21.177], [3.871, 8.308, 17.257], [2.097, 6.796, 22.275], [9.087, 5.546, 20.695], [7.349, 7.944, 22.702], [9.085, 0.296, 20.684], [0.347, 7.942, 22.698], [3.673, 9.335, 19.058], [0.346, 4.133, 21.172], [2.927, 10.077, 16.732], [10.129, 0.349, 14.818], [9.496, 1.659, 17.205], [5.6, 8.266, 20.886], [4.372, 1.436, 18.443], [2.096, 5.545, 20.692], [5.6, 3.964, 17.197], [7.373, 2.828, 17.183], [7.344, 2.691, 22.7], [7.346, 9.382, 21.167], [9.093, 3.02, 20.883], [8.918, 5.622, 18.557], [9.096, 8.266, 20.883], [0.346, 9.381, 21.169], [7.341, 0.249, 22.642], [7.312, 4.303, 19.039], [7.209, 8.239, 17.437], [0.004, 6.143, 15.002], [9.092, 1.545, 22.27], [5.595, 3.019, 20.886], [2.325, 0.278, 18.55], [5.598, 5.548, 20.694], [9.028, 9.248, 17.06], [0.184, 6.864, 18.319], [0.4, 3.317, 17.169], [3.82, 4.354, 19.099], [3.848, 0.246, 22.64], [2.098, 3.016, 20.881], [0.347, 2.689, 22.693], [9.004, 0.175, 18.523], [5.594, 0.296, 20.682], [3.847, 7.941, 22.698], [7.447, 9.439, 19.054], [2.097, 8.266, 20.883], [0.43, 10.009, 18.938], [5.598, 6.795, 22.28], [6.291, 3.085, 13.402], [3.68, 3.096, 17.414], [5.594, 1.542, 22.27], [9.444, 8.278, 14.485], [3.763, 6.782, 18.62], [0.338, 0.249, 22.64], [4.718, 0.538, 15.825], [7.158, 6.82, 18.869], [1.967, 5.844, 18.541], [1.816, 2.123, 18.013], [3.871, 7.999, 14.909], [0.323, 4.413, 19.044], [7.343, 5.499, 22.657], [9.095, 6.796, 22.279], [3.843, 2.688, 22.7], [3.847, 4.133, 21.174], [2.094, 0.294, 20.687], [7.205, 1.507, 18.71], [3.846, 5.498, 22.649], [9.038, 4.191, 17.148], [6.51, 7.265, 12.171], [6.359, 1.499, 16.13], [5.143, 6.609, 15.231], [8.38, 2.575, 15.113], [2.051, 7.276, 16.543], [3.647, 2.173, 15.72], [9.726, 1.724, 15.485], [2.766, 6.805, 15.115], [4.591, 10.292, 13.976], [5.58, 9.397, 16.873], [10.488, 9.93, 13.19], [1.657, 6.958, 12.306], [3.94, 5.511, 15.134], [1.324, 2.718, 13.927], [7.878, 1.034, 13.04], [5.732, 1.101, 19.212], [0.511, 2.708, 15.267], [2.44, 3.678, 13.608]]}, "structure_after_r2SCAN": {"cell_angstrom": [10.5, 10.5, 28.0], "elements": "O O Si O O O O Si O O O Si O O O Si O Si Si O O O O O O O Si O Si Si O O O Si O O Si O Si O Si O O O O Si O O Si O Si O O O O Si O O Si O O Si Si O O Si Si O Si Si O O O Hf O Hf O Hf Hf Hf Hf Hf O O O O O Hf O O O O O O O Hf O Hf O Hf O Hf O O Hf O Hf O Hf O O O Hf O O O O Hf O O O O O Hf O Hf Hf O O O Hf O Hf O O O O Hf O Hf O O O O Ce O Be O O O Be Be O O Ce Be O Be O Be O O", "tags": "011101100111100111110100110110010101000001100110000011000111101100001101111222121222221211121211222122211122121111222122121211211211111122222121111111111111111111", "positions_angstrom": [[8.967, 6.445, 8.341], [1.994, 9.237, 13.181], [3.181, 4.956, 13.514], [4.754, 7.005, 9.83], [9.405, 0.626, 8.227], [8.558, 5.975, 12.827], [9.297, 4.854, 10.47], [9.169, 3.607, 6.472], [5.308, 5.463, 5.513], [3.098, 1.207, 11.158], [7.513, 9.102, 12.374], [9.764, 6.847, 13.556], [4.205, 8.32, 12.029], [7.286, 8.563, 8.105], [1.901, 3.538, 7.754], [1.543, 1.722, 11.078], [8.473, 0.332, 10.671], [2.016, 4.295, 9.171], [9.682, 10.464, 9.649], [3.082, 9.292, 9.841], [4.008, 9.13, 7.594], [3.618, 4.702, 9.314], [6.119, 5.39, 7.946], [0.86, 5.498, 9.014], [5.426, 6.844, 16.571], [0.111, 7.388, 12.291], [3.455, 10.267, 8.589], [8.653, 3.347, 12.478], [3.568, 9.007, 13.458], [6.698, 5.622, 6.394], [3.082, 10.198, 5.432], [0.901, 1.682, 12.56], [2.336, 0.606, 7.765], [7.298, 0.063, 11.794], [7.866, 4.524, 6.047], [2.257, 6.312, 13.357], [9.377, 0.523, 6.6], [7.292, 7.122, 6.038], [1.704, 3.716, 6.151], [3.676, 7.601, 5.298], [1.979, 0.696, 6.17], [0.569, 0.554, 10.321], [6.098, 6.724, 13.953], [3.804, 6.419, 7.478], [4.608, 0.813, 9.112], [5.568, 3.88, 12.024], [5.789, 0.342, 11.296], [8.884, 2.026, 6.148], [8.414, 7.812, 9.015], [9.402, 3.874, 8.057], [4.685, 5.792, 8.669], [0.396, 0.261, 6.023], [1.576, 3.166, 10.288], [4.404, 4.928, 12.39], [2.661, 4.949, 5.588], [9.754, 5.168, 8.962], [0.123, 4.007, 5.79], [2.272, 6.975, 10.813], [7.686, 2.537, 13.531], [6.775, 4.827, 11.393], [7.665, 7.327, 10.346], [7.172, 8.71, 6.471], [8.392, 4.748, 11.765], [5.161, 2.819, 10.884], [8.358, 9.813, 6.102], [4.127, 9.036, 5.977], [3.829, 6.07, 5.895], [2.122, 2.226, 5.595], [3.512, 7.894, 10.556], [4.646, 1.301, 10.66], [5.762, 9.239, 5.805], [9.647, 8.851, 9.392], [8.474, 6.767, 16.575], [5.422, 5.534, 18.275], [1.967, 4.502, 16.79], [3.722, 9.369, 20.888], [0.22, 5.488, 22.368], [1.969, 1.533, 21.991], [10.212, 7.664, 16.233], [7.217, 4.125, 20.898], [3.756, 8.306, 17.026], [1.97, 6.785, 21.996], [8.96, 5.536, 20.416], [7.222, 7.933, 22.422], [8.958, 0.285, 20.404], [0.22, 7.931, 22.418], [3.546, 9.346, 18.788], [0.219, 4.122, 20.893], [2.768, 10.042, 16.462], [10.017, 0.334, 14.639], [9.426, 1.643, 16.998], [5.472, 8.255, 20.607], [4.317, 1.379, 18.046], [1.968, 5.534, 20.412], [5.484, 3.966, 16.92], [7.26, 2.842, 16.951], [7.217, 2.68, 22.42], [7.219, 9.371, 20.888], [8.966, 3.009, 20.604], [8.799, 5.62, 18.298], [8.969, 8.255, 20.604], [0.218, 9.37, 20.889], [7.214, 0.238, 22.362], [7.187, 4.282, 18.763], [7.092, 8.217, 17.175], [-0.05, 6.147, 14.823], [8.965, 1.534, 21.99], [5.468, 3.008, 20.606], [2.16, 0.247, 18.266], [5.471, 5.537, 20.414], [8.896, 9.246, 16.793], [0.068, 6.849, 18.095], [0.293, 3.309, 16.962], [3.691, 4.34, 18.815], [3.721, 0.235, 22.361], [1.971, 3.006, 20.601], [0.22, 2.678, 22.413], [8.868, 0.156, 18.261], [5.467, 0.286, 20.402], [3.72, 7.93, 22.418], [7.305, 9.425, 18.775], [1.97, 8.256, 20.604], [0.301, 9.961, 18.655], [5.471, 6.784, 22.0], [6.188, 3.162, 13.331], [3.562, 3.1, 17.124], [5.467, 1.531, 21.991], [9.379, 8.271, 14.282], [3.653, 6.775, 18.378], [0.211, 0.238, 22.361], [4.615, 0.566, 15.653], [7.045, 6.803, 18.608], [1.867, 5.829, 18.285], [1.738, 2.118, 17.781], [3.777, 7.941, 14.714], [0.216, 4.402, 18.784], [7.216, 5.488, 22.378], [8.968, 6.786, 22.0], [3.716, 2.678, 22.42], [3.72, 4.122, 20.895], [1.966, 0.283, 20.408], [7.091, 1.478, 18.437], [3.719, 5.488, 22.37], [8.934, 4.187, 16.913], [6.413, 7.265, 12.084], [6.268, 1.526, 15.839], [5.022, 6.536, 15.054], [8.32, 2.619, 14.972], [1.942, 7.26, 16.329], [3.514, 2.175, 15.43], [9.647, 1.717, 15.306], [2.64, 6.767, 14.93], [4.453, 10.283, 13.809], [5.466, 9.375, 16.611], [10.397, 9.902, 13.025], [1.554, 6.951, 12.13], [3.806, 5.463, 14.946], [1.272, 2.668, 13.78], [7.719, 1.023, 13.008], [5.624, 1.035, 18.906], [0.426, 2.679, 15.067], [2.331, 3.656, 13.36]]}, "run_times": ["melt and quench of 2 cells with the learned potential PET-MAD, 64 runs (162 atoms): 1,854 to 4,591 s each on 4 vCPUs (AMD EPYC, Intel Xeon).", "r²SCAN relaxation, 128 runs (162 atoms): 320 to 6,192 s each on 16 vCPUs (AMD EPYC, Intel Xeon).", "HSE06 single point, 4 runs (162 atoms): 455 to 1,738 s each on 16 vCPUs (AMD EPYC, Intel Xeon)."]}